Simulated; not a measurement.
{"reaction": "[Co(H₂O)₆]³⁺ + C₃H₄N₂ ⇌ [Co(C₃H₄N₂)(H₂O)₅]³⁺ + H₂O", "what": "Binding of C₃H₄N₂, to give Co(III) with 1 × imidazole, at a net charge of +3", "ligand": {"name": "imidazole", "as_a_neutral_molecule": "C₃H₄N₂", "SMILES_without_its_movable_protons,_and_with_its_donors_numbered": "c1c[n-:1]c[n:2]1"}, "about": "An equilibrium in water at 25 °C and infinite dilution, of the sort that decides what wet etches, cleans and polishes dissolve and keep in solution. A complex here has one central atom, and is given in its lowest form found, with whatever number of bound waters that has. Ions and ligands are crossed to fill series, so many of these species would really precipitate, polymerise or react further, or form too slowly to be seen, and none of that is considered.", "series": ["Binding of C₃H₄N₂, to give M(III) with 1 × imidazole, at a net charge of +3", "Binding of L, with a charge of 0, to give Co(III) with 1 × L, at a net charge of +3", "Binding of C₃H₄N₂, to give Co(III) with n × imidazole, at a net charge of +3"], "method": {"solvent": "There are two models of the water, both inside a continuum. The fuller one gives each solute 12 explicit outer waters, beyond any that are bound to its centre. The other has no outer waters. The continuum has no hydrogen bonds, and hydrates small or highly charged ions too weakly, so without outer waters a reaction that neutralises charge is often too favourable by many powers of ten.", "structures": "The learned potential OrbMol-v2, with a cheap continuum and corrections from DFT, searched the number of bound waters, the donors, the protons' places, the shape and the conformation. The lowest forms were then relaxed in B3LYP-D4 by PySCF, in C-PCM water with SMD's radii, with def2-SVP on H to F, def2-TZVP on heavier atoms (less the main groups' f functions), and diffuse functions on N, chalcogens and halogens. They were ranked by their free energy in ωB97M-V, the main method, less 8 kJ/mol for each bound water, which is our estimate of its gain from outer waters. The lowest was given outer waters, as were any close second and any likely form with one or two more bound waters, which may last only among outer ones. The lowest of those was then taken, by that method and the potential's vibrations, or by DFT's own where those were in doubt. It's used in every method. The model with no outer waters uses the form from which that cluster was begun, which needn't be its own lowest. Except under its clusters, a species is described below as it is with no outer waters.", "outer_waters": "The learned potential searched about 250 arrangements of the outer waters on that form, and B3LYP-D4 relaxed the whole of the likeliest cluster in which the solute keeps its protons and ligands. Its vibrations are from one-sided differences of DFT's forces, less the potential's estimate of their anharmonic error. A solute X has the chemical potential of X(H₂O)₁₂, less that of (H₂O)₁₂ at a twelfth of the liquid's concentration. One minimum so stands for the liquid's many arrangements. Bound waters may come off as it relaxes, which leaves more than 12 outer ones, and those further ones are subtracted at water's own chemical potential. The solute's conformation isn't searched again among the waters, so it may keep an inner hydrogen bond that they would really open. A free ligand, or an ion with only water's ligands, usually has the mean of two or three independent searches. Any CCSD(T) value with outer waters is ωB97M-V's, plus what CCSD(T) changes in the reaction without them, in which each proton is for this counted as H₃O⁺ less H₂O. There is none if a species has another form among the waters.", "free_energies": "All methods share the terms for nuclear motion: a rigid rotor with B3LYP-D4's unscaled harmonic vibrations, from differences of its forces, with Grimme's free-rotor entropy for modes under about 100 cm⁻¹. Small imaginary wavenumbers, which waters' nearly free turns often give, count as real. The terms include the spin's multiplicity and the symmetry number, which for a complex and its clusters is that of its donors on the nearest ideal polyhedron, halved if it's chiral and its ligand isn't. A linear complex has the whole molecule's, if that is larger. Other forms, conformers and orbital degeneracy aren't counted. Solutes are at 1 mol/L, and water is the pure liquid.", "stand_ins": "So it searched again, with a closed-shell element standing in for the centre, for the forms of [Co(C₃H₄N₂)(H₂O)₅]³⁺. DFT relaxed both results with the real element, and the second was taken if it was clearly lower or a new form.", "energies": "Final energies are single points by PySCF, in the def2-TZVPD basis with density fitting, in SMD's continuum of water at 25 °C, with SMD18's radii for Br and I and at least 2 Å for each metal. Elements past Kr have def2's scalar-relativistic core potentials, and there is no other relativity, no spin–orbit coupling and no counterpoise correction. The second continuum is C-PCM, with 1.2 times the van der Waals radii (1.32 Å for H, and at least 2.4 Å for metals) and no surface tensions. The values in a vacuum are on the same structures. There most ions with two or more negative charges don't bind their last electrons, which only the basis holds in. CCSD(T) is a composite estimate of its basis limit in a vacuum, with ωB97M-V's solvation energy added: Hartree–Fock in quadruple zeta, MP2's correlation extrapolated from triple and quadruple zeta (both by PySCF), and Psi4's DLPNO-CCSD(T) less its local MP2 in triple zeta, with its normal cut-offs, but for a tight one on pairs and looser ones on triples. The bases are jun-cc-pV(n+d)Z for H, B to F and Al to Cl, cc-pwCVnZ for the d block, and aug-cc-pwCVnZ less its highest diffuse shell for the heavier p block, with core potentials from Cu on. The d block's outer cores and the heavier p block's d shells are correlated, and other cores are frozen. On 14 small reactions of ours, the local approximation was 0.014 eV (0.6% of their mean size) from canonical CCSD(T) on average, and at most 0.04 eV (3%), and bound every complex a little too weakly.", "water": "With outer waters, a water molecule's chemical potential is the step from (H₂O)₁₂ to (H₂O)₁₃, by the means of about 16 searches of each. Without them, it's that of one molecule in the continuum, at 55.34 mol/L.", "properties": "Charges, spins and Wiberg's bond orders are of ωB97M-V's orbitals in SMD, in intrinsic atomic orbitals that are built on the free atoms' Hartree–Fock orbitals. The frontier levels are that calculation's too, where the lowest empty one is often a diffuse state, and the dipole is about the centre of mass.", "tests": "Of 464 species that were searched again with twice the starts, 13 came out over 14 kJ/mol lower with outer waters, which is 2.5 powers of ten in a constant, and 13 as much higher. The largest fall was 25 kJ/mol. Of 925 searches of outer waters on ions that had several, 1 ended over 25 kJ/mol above their middle one, or the lower of two. Such a stray is left out, but wouldn't be noticed in a complex with a ligand, which nearly always has only one. In 189 reactions with no outer waters, ωB97M-V/def2-QZVPPD was 2.9 kJ/mol from the main method on average (4.2% of their free energies' mean size). In 189 reactions with no outer waters, ωB97M-V by Psi4 was 0.9 kJ/mol from the main method on average (1.3% of their free energies' mean size).", "runs": "The runs below include those on rival forms, whose warnings needn't apply to the forms that are used."}, "results": [{"model": "with 12 outer waters", "equation": "[Co(H₂O)₆]³⁺ + C₃H₄N₂ ⇌ [Co(C₃H₄N₂)(H₂O)₅]³⁺ + H₂O", "known_error": "Against 553 binding constants that were measured, or follow from measured constants, ωB97M-V's values with 12 outer waters were 2.5 powers of ten off on average (50% of their mean size), with a mean error of +1.8. The other methods' average misses were: PBE0-D3(BJ) 3.3, r²SCAN-D4 2.9, CCSD(T) 2.5 (on 131). Between like-charged cases that differ only in the ion or the ligand, the 2741 changes were off by 67% of their measured mean size, and 92% of the 1754 of a power of ten or more had the right sign. Within one oxidation state, the 2708 changes were off by 67% of their measured mean size, and 92% of the 1736 of a power of ten or more had the right sign. The check of ωB97M-V, whose marks were 2 powers of ten, 50% and 85%, was missed. For the 270 with a ligand that we class, like this one, as binding by one donor, the mean error was +0.3, with a standard deviation of 1.9. For the 2 with this ion, the mean error was +4.0. For the 24 with this ligand, the mean error was +1.0, with a standard deviation of 1.2. Too few have this case's charges to give an error for those.", "scatter": "Independent searches of one solute's outer waters scatter by about 6 kJ/mol, which here is a standard deviation of about 1.3 in the value.", "log₁₀ K of binding": {"ωB97M-V": 11.0, "PBE0-D3(BJ)": 10.7, "r²SCAN-D4": 11.0, "CCSD(T)": 12.5}, "agreement": "The 4 methods agree in sign, and span 1.8, or 16% of ωB97M-V's value. They share the structures and the model of the water, whose errors aren't in that spread."}, {"model": "with no outer waters", "equation": "[Co(H₂O)₆]³⁺ + C₃H₄N₂ ⇌ [Co(C₃H₄N₂)(H₂O)₅]³⁺ + H₂O", "known_error": "Against 553 binding constants that were measured, or follow from measured constants, ωB97M-V's values with no outer waters were 9.3 powers of ten off on average (185% of their mean size), with a mean error of +9.3. The other methods' average misses were: PBE0-D3(BJ) 10.0, r²SCAN-D4 10.1, LC-ωPBE-D3(BJ) 10.4, CCSD(T) 9.1 (on 188). Between like-charged cases that differ only in the ion or the ligand, the 2741 changes were off by 121% of their measured mean size, and 93% of the 1754 of a power of ten or more had the right sign. Within one oxidation state, the 2708 changes were off by 120% of their measured mean size, and 93% of the 1736 of a power of ten or more had the right sign. The check of ωB97M-V, whose marks were 2 powers of ten, 50% and 85%, was missed. For the 270 with a ligand that we class, like this one, as binding by one donor, the mean error was +6.9, with a standard deviation of 5.1. For the 2 with this ion, the mean error was +27.5. For the 24 with this ligand, the mean error was +1.2, with a standard deviation of 1.1. Too few have this case's charges to give an error for those.", "log₁₀ K of binding": {"ωB97M-V": 10.6, "PBE0-D3(BJ)": 11.1, "r²SCAN-D4": 10.5, "LC-ωPBE-D3(BJ)": 12.5, "CCSD(T)": 12.1}, "agreement": "The 5 methods agree in sign, and span 2.0, or 19% of ωB97M-V's value. They share the structures and the model of the water, whose errors aren't in that spread.", "in_another_continuum": {"ωB97M-V in C-PCM": 14.6}}], "free_energy's_parts_kJ_per_mol": {"ωB97M-V energy in a vacuum": -288.0, "ωB97M-V SMD solvation": 213.9, "B3LYP-D4 nuclear motion, with spin and symmetry": 13.9, "total with no outer waters": -60.2, "ωB97M-V change to the model with outer waters": -2.3, "total with 12 outer waters": -62.6}, "species": [{"species": "[Co(H₂O)₆]³⁺", "spin": "singlet", "spins_tried": ["singlet", "quintet"], "coordination_number": 6, "shape": "octahedral", "bonds_to_the_centre": [{"donor": "H₂O", "B3LYP-D4_lengths_Å": [1.91, 1.91, 1.911, 1.911, 1.911, 1.911], "ωB97M-V_bond_orders": [0.37, 0.37, 0.37, 0.37, 0.37, 0.36]}], "ωB97M-V_charges_e": {"Co": 1.54, "H₂O, on average": 0.24}, "most_positive_proton": {"on": "O", "ωB97M-V_charge_e": 0.46, "B3LYP-D4_bond_length_Å": 0.976}, "ωB97M-V_levels_eV": {"highest filled": -13.419, "lowest empty": -1.628}, "ωB97M-V_dipole_D": 0.04, "ωB97M-V_SMD_solvation_energy_kJ_per_mol": -2060.3, "CCSD_T1_diagnostic": 0.0243, "B3LYP-D4_zero_point_energy_kJ_per_mol": 414.8, "B3LYP-D4_symmetric_stretch_of_the_bonds_to_the_centre_cm⁻¹": 479, "symmetry_number": 24, "searched": {"relaxations by the learned potential": 660, "constitutions ranked by DFT": 13, "forms that DFT began to relax": 17}, "other_forms": [{"form": "[Co(H₂O)₆]³⁺", "spin": "quintet", "shape": "octahedral", "donors": {"H₂O": 6}, "free_energy_above_it_with_no_outer_waters_kJ_per_mol": {"ωB97M-V": 48.0, "PBE0-D3(BJ)": 7.3, "r²SCAN-D4": 40.2, "LC-ωPBE-D3(BJ)": 44.9}}], "its_clusters_with_outer_waters": [{"hydrogen_bonds_given_to_the_outer_waters": 12, "hydrogen_bonds_taken_from_them": 1, "ωB97M-V_charge_on_them_e": 1.0, "B3LYP-D4_bonds_to_the_centre_Å": {"H₂O": [1.903, 1.908, 1.917, 1.922, 1.932, 1.935]}, "ωB97M-V_chemical_potential_less_that_with_no_outer_waters_kJ_per_mol": -106.9}, {"hydrogen_bonds_given_to_the_outer_waters": 12, "hydrogen_bonds_taken_from_them": 2, "ωB97M-V_charge_on_them_e": 1.0, "B3LYP-D4_bonds_to_the_centre_Å": {"H₂O": [1.906, 1.911, 1.916, 1.928, 1.935, 1.939]}, "ωB97M-V_chemical_potential_less_that_with_no_outer_waters_kJ_per_mol": -105.2}, {"hydrogen_bonds_given_to_the_outer_waters": 12, "hydrogen_bonds_taken_from_them": 0, "ωB97M-V_charge_on_them_e": 1.06, "B3LYP-D4_bonds_to_the_centre_Å": {"H₂O": [1.906, 1.91, 1.916, 1.918, 1.925, 1.927]}, "ωB97M-V_chemical_potential_less_that_with_no_outer_waters_kJ_per_mol": -120.7}]}, {"species": "C₃H₄N₂", "spin": "singlet", "the_ligands'_movable_protons_are_on": {"ring N": 1}, "most_positive_proton": {"on": "N", "ωB97M-V_charge_e": 0.364, "B3LYP-D4_bond_length_Å": 1.018}, "ωB97M-V_most_negative_donor's_charge_e": -0.49, "ωB97M-V_levels_eV": {"highest filled": -8.855, "lowest empty": 1.302}, "ωB97M-V_dipole_D": 5.42, "ωB97M-V_SMD_solvation_energy_kJ_per_mol": -39.2, "CCSD_T1_diagnostic": 0.0121, "B3LYP-D4_zero_point_energy_kJ_per_mol": 186.9, "symmetry_number": 1, "searched": {"relaxations by the learned potential": 132, "constitutions ranked by DFT": 1, "forms that DFT began to relax": 1}, "its_clusters_with_outer_waters": [{"hydrogen_bonds_given_to_the_outer_waters": 1, "hydrogen_bonds_taken_from_them": 1, "ωB97M-V_charge_on_them_e": -0.06, "ωB97M-V_chemical_potential_less_that_with_no_outer_waters_kJ_per_mol": 12.3}, {"hydrogen_bonds_given_to_the_outer_waters": 1, "hydrogen_bonds_taken_from_them": 2, "ωB97M-V_charge_on_them_e": -0.07, "ωB97M-V_chemical_potential_less_that_with_no_outer_waters_kJ_per_mol": 14.3}, {"hydrogen_bonds_given_to_the_outer_waters": 1, "hydrogen_bonds_taken_from_them": 2, "ωB97M-V_charge_on_them_e": -0.08, "ωB97M-V_chemical_potential_less_that_with_no_outer_waters_kJ_per_mol": 11.4}]}, {"species": "[Co(C₃H₄N₂)(H₂O)₅]³⁺", "spin": "singlet", "spins_tried": ["singlet", "quintet"], "coordination_number": 6, "shape": "octahedral", "opposite_each_other": ["H₂O and H₂O", "H₂O and H₂O", "H₂O and ring N of C₃H₄N₂"], "bonds_to_the_centre": [{"donor": "ring N of C₃H₄N₂", "B3LYP-D4_lengths_Å": [1.9], "ωB97M-V_bond_orders": [0.51]}, {"donor": "H₂O", "B3LYP-D4_lengths_Å": [1.916, 1.918, 1.919, 1.922, 1.954], "ωB97M-V_bond_orders": [0.36, 0.35, 0.35, 0.35, 0.28]}], "ωB97M-V_charges_e": {"Co": 1.49, "C₃H₄N₂": 0.37, "H₂O, on average": 0.23}, "the_ligands'_movable_protons_are_on": {"ring N": 1}, "most_positive_proton": {"on": "O", "ωB97M-V_charge_e": 0.459, "B3LYP-D4_bond_length_Å": 0.976}, "ωB97M-V_levels_eV": {"highest filled": -9.731, "lowest empty": -1.366}, "ωB97M-V_dipole_D": 10.45, "ωB97M-V_SMD_solvation_energy_kJ_per_mol": -1854.8, "CCSD_T1_diagnostic": 0.0241, "B3LYP-D4_zero_point_energy_kJ_per_mol": 541.0, "symmetry_number": 4, "searched": {"relaxations by the learned potential": 528, "constitutions ranked by DFT": 14, "forms that DFT began to relax": 18}, "other_forms": [{"form": "[Co(C₃H₄N₂)(H₂O)₅]³⁺", "spin": "quintet", "shape": "octahedral", "donors": {"ring N of C₃H₄N₂": 1, "H₂O": 5}, "the_ligands'_movable_protons_are_on": {"ring N": 1}, "free_energy_above_it_with_no_outer_waters_kJ_per_mol": {"ωB97M-V": -14.9, "PBE0-D3(BJ)": -27.3, "r²SCAN-D4": 38.0, "LC-ωPBE-D3(BJ)": -11.8}}, {"form": "[Co(C₃H₄N₂)(H₂O)₅]³⁺", "spin": "singlet", "shape": "octahedral", "donors": {"ring N of C₃H₄N₂": 1, "H₂O": 5}, "the_ligands'_movable_protons_are_on": {"ring N": 1}, "free_energy_above_it_with_no_outer_waters_kJ_per_mol": {"ωB97M-V": 0.2, "PBE0-D3(BJ)": -0.2, "r²SCAN-D4": -0.7, "LC-ωPBE-D3(BJ)": -0.5}}], "B3LYP-D4_harmonic_wavenumbers_cm⁻¹": "48 68 101 112 143 158 183 192 212 219 239 248 253 255 265 295 313 339 433 449 469 510 512 622 625 631 646 650 663 686 692 747 826 829 852 868 870 891 892 927 972 1079 1104 1145 1218 1287 1377 1469 1548 1582 1585 1590 1608 1609 1614 3287 3303 3308 3584 3680 3683 3687 3693 3700 3752 3756 3759 3761 3769", "B3LYP-D4_atoms_Å": "Co 0.000 0.000 0.000; C -1.558 -3.726 -0.562; C -1.375 -2.426 -0.952; N -0.579 -1.809 -0.001; C -0.289 -2.706 0.942; N -0.873 -3.870 0.624; H -2.108 -4.543 -1.019; H -1.749 -1.903 -1.826; H 0.316 -2.540 1.828; O 0.566 1.869 0.070; O -1.582 0.507 -0.962; O 0.988 -0.264 -1.622; O -0.870 0.279 1.684; O 1.581 -0.510 0.966; H 0.233 2.424 -0.659; H 1.049 0.537 -2.177; H -1.395 0.895 -1.837; H 2.389 -0.427 0.426; H -1.771 -0.091 1.747; H -0.812 -4.722 1.181; H 1.731 0.016 1.774; H 1.532 1.998 0.088; H -2.133 1.158 -0.488; H -0.947 1.228 1.896; H 0.675 -0.978 -2.207", "forms_compared_with_outer_waters": {"about": "Each is from its own search, and as DFT left it. Their free energies are by ωB97M-V and B3LYP-D4's vibrations, since the learned potential's were in doubt here.", "forms": [{"form": "[Co(C₃H₄N₂)(H₂O)₅]³⁺", "spin": "singlet", "shape": "octahedral", "donors": {"ring N of C₃H₄N₂": 1, "H₂O": 5}, "the_ligands'_movable_protons_are_on": {"ring N": 1}, "free_energy_kJ_per_mol": 0}, {"form": "[Co(C₃H₄N₂)(H₂O)₅]³⁺", "spin": "quintet", "shape": "octahedral", "donors": {"ring N of C₃H₄N₂": 1, "H₂O": 5}, "the_ligands'_movable_protons_are_on": {"ring N": 1}, "free_energy_kJ_per_mol": 62}]}, "its_clusters_with_outer_waters": [{"hydrogen_bonds_given_to_the_outer_waters": 10, "hydrogen_bonds_taken_from_them": 0, "ωB97M-V_charge_on_them_e": 0.9, "B3LYP-D4_bonds_to_the_centre_Å": {"ring N of C₃H₄N₂": [1.915], "H₂O": [1.915, 1.916, 1.922, 1.924, 1.926]}, "ωB97M-V_chemical_potential_less_that_with_no_outer_waters_kJ_per_mol": -109.6}], "the_first_cluster's_B3LYP-D4_atoms_Å": "Co 0.000 0.000 0.000; C -2.089 -3.513 0.260; C -1.786 -2.330 -0.361; N -0.795 -1.703 0.369; C -0.503 -2.478 1.408; N -1.272 -3.579 1.367; H -2.800 -4.296 0.015; H -2.207 -1.893 -1.260; H 0.235 -2.271 2.177; O 0.743 1.743 -0.336; O -1.608 0.558 -0.901; O 0.791 -0.735 -1.582; O -0.723 0.648 1.651; O 1.595 -0.506 0.944; H 0.484 2.145 -1.207; H 1.439 -0.162 -2.081; H -1.542 0.552 -1.897; H 2.420 -0.403 0.392; H -1.678 0.371 1.772; H -1.245 -4.336 2.048; H 1.745 0.055 1.768; H 1.711 1.913 -0.212; H -1.826 1.508 -0.675; H -0.694 1.643 1.734; H 0.212 -1.172 -2.258; O 3.297 2.596 -0.152; H 3.232 2.928 -1.075; H 3.747 1.725 -0.201; O 2.594 3.234 -2.764; H 1.616 3.342 -2.764; H 2.940 3.843 -3.433; O 2.092 3.498 2.123; H 2.560 4.220 2.570; H 2.597 3.306 1.297; O 2.725 0.518 -2.892; H 2.905 0.174 -3.779; H 2.733 1.506 -2.963; O -2.022 3.165 -0.461; H -1.558 3.357 0.389; H -2.920 3.516 -0.365; O 3.844 -0.094 -0.477; H 3.608 -0.017 -1.432; H 4.603 -0.694 -0.423; O -0.591 -1.888 -3.592; H -0.020 -2.313 -4.251; H -1.256 -2.554 -3.354; O -0.622 3.311 1.907; H -1.028 3.674 2.709; H 0.348 3.496 1.981; O -1.458 0.709 -3.577; H -2.310 0.849 -4.018; H -1.181 -0.209 -3.800; O -3.211 -0.195 1.993; H -3.589 -0.433 1.132; H -3.822 0.463 2.360; O -0.151 2.975 -2.556; H -0.883 3.295 -1.988; H -0.537 2.230 -3.065; O 2.121 0.920 3.103; H 1.412 0.822 3.758; H 2.109 1.876 2.854"}], "run_times": ["a search by a learned potential (OrbMol-v2, with a cheap continuum), with single points by B3LYP-D4 in C-PCM water in PySCF, 5 runs (3 to 22 atoms): 18 to 264 s each on 8 vCPUs (AMD EPYC, Intel Xeon).", "relaxation of the likeliest forms by B3LYP-D4 in C-PCM water, in PySCF, 5 runs (19 to 25 atoms): 275 to 1,758 s each on 8 vCPUs (AMD EPYC, Intel Xeon).", "a search by a learned potential (OrbMol-v2, with a cheap continuum), with single points and forces by B3LYP-D4 in C-PCM water in PySCF, 4 runs (19 to 28 atoms): 164 to 1,059 s each on 8 vCPUs (AMD EPYC, Intel Xeon).", "relaxation of the likeliest forms by B3LYP-D4 in C-PCM water, in PySCF, 2 runs (3 to 9 atoms): 17 to 33 s each on 4 vCPUs (AMD EPYC).", "vibrations by B3LYP-D4 in C-PCM water, in PySCF, 2 runs (3 to 9 atoms): 5 to 77 s each on 4 vCPUs (AMD EPYC).", "def2-TZVPD single points in PySCF, in four functionals in SMD water, and in ωB97M-V also in C-PCM and a vacuum, 18 runs (3 to 25 atoms): 11 to 3,295 s each on 4 vCPUs (AMD EPYC, Intel Xeon).", "vibrations by B3LYP-D4 in C-PCM water, in PySCF, 5 runs (19 to 25 atoms): 277 to 1,158 s each on 16 vCPUs (AMD EPYC).", "a search of outer waters by a learned potential (OrbMol-v2, with a cheap continuum), 8 runs (45 to 61 atoms): 758 to 1,441 s each on 32 vCPUs (AMD EPYC, Intel Xeon).", "relaxation with outer waters by B3LYP-D4 in C-PCM water, in PySCF, 6 runs (45 to 55 atoms): 362 to 1,268 s each on 16 vCPUs (AMD EPYC, Intel Xeon).", "vibrations with outer waters by B3LYP-D4 in C-PCM water, in PySCF, 17 runs (45 to 61 atoms): 1,220 to 2,890 s each on 32 vCPUs (AMD EPYC, Intel Xeon).", "def2-TZVPD single points in PySCF, in three functionals in SMD water, 6 runs (45 to 55 atoms): 519 to 1,646 s each on 16 vCPUs (AMD EPYC, Intel Xeon).", "a search by a learned potential (OrbMol-v2, with a cheap continuum and a closed-shell stand-in for the centre), with single points and forces by B3LYP-D4 in C-PCM water in PySCF (25 atoms): 741 s on 8 vCPUs (AMD EPYC).", "relaxation of the likeliest forms by B3LYP-D4 in C-PCM water, in PySCF (25 atoms): 4,192 s on 16 vCPUs (AMD EPYC).", "def2-TZVPD single points in PySCF, with no result: 5,106 s on 4 vCPUs (AMD EPYC).", "relaxation with outer waters by B3LYP-D4 in C-PCM water, in PySCF, 2 runs (61 atoms): 1,267 to 3,636 s each on 32 vCPUs (Intel Xeon).", "def2-TZVPD single points in PySCF, in three functionals in SMD water, 2 runs (61 atoms): 1,668 to 4,128 s each on 32 vCPUs (AMD EPYC, Intel Xeon)."]}